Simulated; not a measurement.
{"material": "amorphous Al₀.₉Ho₀.₁O₁.₅ on Si", "family": "amorphous insulators on silicon, germanium and other cubic channels", "design": {"channel": "Si", "host": "Al", "guest": "Ho", "share": 0.1, "nitrogen": 0}, "what": "one cell of amorphous Al₀.₉Ho₀.₁O₁.₅", "formula": "Al43Ho5O72", "method": "Quenched from the melt with the learned potential PET-MAD, which also gave the vibrations, and relaxed with its cell in r²SCAN (our DFT code). The gap with vibrations is from one snapshot, so its difference from the gap at rest is noisy. A gap is at Γ. It passes over one filled level for every 20 anions, and up to as many empty ones that are spread over fewer than ten atoms. Our DFT code is version 0.2.0, and VASP is version 6.6.1, in our patched build r10. PET-MAD gives forces in two ways, as the gradient of its energy and by a quicker direct prediction, which needn't agree with it. This cell was quenched with the gradient, and the glasses in the method's own check against measurements with the direct forces. The optical permittivity is from r²SCAN in VASP.", "check_against_measurements": {"summary": "This method failed its check, against internal photoemission from one group on 12 channels and photoemission from seven groups on silicon. Between channels, a change in the insulator's conduction edge over the channel's valence edge was 0.68 eV off (root mean square), where 0.5 was allowed and predicting no change gives 0.70. A change of insulator was 0.69 eV off for electrons, against 0.64, and 0.87 for holes, against 0.92. Without silica, both were about twice as far off as predicting no change. Against internal photoemission, the conduction edges of insulators other than silica lay 0.5 eV too low on silicon, on average, and 0.5 eV too high on germanium. Barriers for holes were 0.7 eV too high on average, and Al₂O₃'s and HfO₂'s on silicon 0.9 to 2.3 eV too high. Nine of the alloy channels weren't compared, SiGe among them. The channel's gap, which the barrier for electrons subtracts, is unchecked, as are the density, the permittivity and the bonds.", "properties": {}}, "known_limit": "Where our DFT code holds a lanthanide's 4f shell in the core, it uses pslibrary's PAW files with an added f projector. That projector was set by agreement with VASP, so a repeat in VASP isn't wholly independent.", "caveats": ["The learned potential treated Ho as Y. DFT has Ho with its 4f shell in the core, so the edges leave out any 4f levels.", "By our own rule, a cell is partly crystallised if its cations' strongest Bragg peak is over half a perfect crystal's. Glassy ones have 0.15 to 0.4 of it, and some lie between.", "The hybrid's gaps of these glasses can miss those of real films by about 2 eV either way. Silica's is 9.9 eV against a measured 8.9 (Afanas'ev and Stesmans, 2000)."], "quench_ps": 13.8, "partly_crystallised": false, "density_g_cm3": 3.713, "optical_permittivity_zz": 2.812, "gap_ev": {"r2scan": 4.456, "hse06": 5.533, "dielectric_dependent_pbe0": 7.328, "dielectric_dependent_pbe0_with_vibrations": 7.033}, "cations": {"Al": {"anions_around": 4.372, "median_bond_angstrom": 1.79}, "Ho": {"anions_around": 7.0, "median_bond_angstrom": 2.309}}, "largest_force_left_ev_angstrom": 0.036, "structure_from_learned_potential": {"lattice_angstrom": [[11.217, 0.0, 0.0], [0.0, 11.217, 0.0], [0.0, 0.0, 11.217]], "sites_fractional": [["O", 0.8771, 0.9003, 0.021], ["Al", 0.4325, 0.5292, 0.2493], ["Al", 0.991, 0.2858, 0.1915], ["Al", 0.6047, 0.3516, 0.5469], ["Al", 0.127, 0.748, 0.1008], ["O", 0.1949, 0.4413, 0.9214], ["O", 0.0574, 0.7746, 0.9635], ["O", 0.0057, 0.8587, 0.7627], ["O", 0.7964, 0.7484, 0.5099], ["Al", 0.3921, 0.6523, 0.0581], ["O", 0.0051, 0.4949, 0.5478], ["Al", 0.856, 0.722, 0.3426], ["O", 0.058, 0.1753, 0.5552], ["O", 0.987, 0.1688, 0.0731], ["Al", 0.1238, 0.5507, 0.6244], ["Al", 0.3635, 0.3799, 0.412], ["O", 0.9243, 0.4127, 0.8107], ["Al", 0.5731, 0.4429, 0.9823], ["O", 0.147, 0.3291, 0.1513], ["Al", 0.837, 0.7491, 0.0373], ["O", 0.6837, 0.9989, 0.8665], ["O", 0.23, 0.6477, 0.5695], ["O", 0.4648, 0.3691, 0.9012], ["O", 0.3344, 0.5322, 0.3758], ["O", 0.1224, 0.0033, 0.94], ["O", 0.5898, 0.7016, 0.6523], ["Al", 0.5143, 0.2628, 0.1864], ["O", 0.4502, 0.3543, 0.5335], ["Al", 0.562, 0.7372, 0.3022], ["O", 0.5181, 0.106, 0.7415], ["O", 0.5818, 0.1503, 0.2688], ["O", 0.4401, 0.6948, 0.2038], ["Al", 0.3247, 0.4382, 0.816], ["O", 0.8461, 0.2237, 0.4575], ["O", 0.373, 0.5933, 0.7997], ["O", 0.7627, 0.2422, 0.9358], ["O", 0.1046, 0.2305, 0.828], ["O", 0.375, 0.8321, 0.6161], ["Al", 0.7692, 0.9046, 0.4624], ["Al", 0.3164, 0.6741, 0.4427], ["O", 0.2485, 0.2755, 0.4145], ["O", 0.6591, 0.3434, 0.3834], ["Al", 0.2791, 0.9475, 0.5655], ["Al", 0.7761, 0.2999, 0.0837], ["Al", 0.3698, 0.7438, 0.7539], ["Ho", 0.9127, 0.0104, 0.209], ["Al", 0.7831, 0.1501, 0.5787], ["Al", 0.0896, 0.818, 0.3595], ["Al", 0.5206, 0.8032, 0.5601], ["O", 0.2553, 0.7786, 0.3375], ["O", 0.4728, 0.7221, 0.437], ["O", 0.4337, 0.3667, 0.27], ["O", 0.8995, 0.4038, 0.1056], ["Al", 0.9992, 0.2428, 0.4274], ["O", 0.7911, 0.6286, 0.7366], ["O", 0.6228, 0.3414, 0.7116], ["Al", 0.1002, 0.7474, 0.8159], ["Al", 0.9366, 0.5555, 0.102], ["O", 0.6319, 0.1803, 0.5364], ["O", 0.5013, 0.8925, 0.2688], ["O", 0.2829, 0.7655, 0.074], ["O", 0.6759, 0.5036, 0.535], ["Al", 0.9766, 0.5196, 0.4012], ["Al", 0.2352, 0.9723, 0.8373], ["O", 0.6983, 0.4694, 0.8934], ["Al", 0.498, 0.2675, 0.7778], ["Al", 0.7256, 0.6408, 0.5966], ["O", 0.5855, 0.569, 0.291], ["O", 0.2408, 0.8125, 0.8115], ["O", 0.8258, 0.0005, 0.5833], ["O", 0.8174, 0.2223, 0.2154], ["Ho", 0.2375, 0.1796, 0.2444], ["O", 0.8295, 0.5573, 0.3549], ["Al", 0.6853, 0.9323, 0.0117], ["O", 0.8745, 0.6849, 0.1737], ["Al", 0.042, 0.1408, 0.9324], ["Al", 0.7229, 0.2004, 0.3479], ["O", 0.691, 0.7758, 0.9921], ["Ho", 0.2403, 0.2221, 0.61], ["Ho", 0.0153, 0.9893, 0.6137], ["O", 0.0196, 0.6718, 0.3699], ["O", 0.3348, 0.5164, 0.1157], ["Al", 0.9072, 0.5688, 0.8137], ["O", 0.0411, 0.1562, 0.2969], ["Al", 0.3945, 0.0456, 0.0583], ["Al", 0.6221, 0.9943, 0.2627], ["O", 0.5226, 0.5906, 0.0005], ["Al", 0.6913, 0.4937, 0.3767], ["O", 0.53, 0.9755, 0.022], ["Al", 0.7636, 0.3491, 0.806], ["O", 0.1838, 0.4241, 0.6965], ["O", 0.3517, 0.2959, 0.7431], ["O", 0.9227, 0.8802, 0.373], ["O", 0.0752, 0.8553, 0.2025], ["Al", 0.987, 0.9181, 0.9104], ["O", 0.3757, 0.0675, 0.5301], ["O", 0.6219, 0.3494, 0.1033], ["Al", 0.526, 0.0711, 0.58], ["O", 0.9989, 0.3759, 0.3358], ["O", 0.0937, 0.5828, 0.1117], ["O", 0.4875, 0.8266, 0.8257], ["O", 0.304, 0.9906, 0.1749], ["Al", 0.1939, 0.4585, 0.0792], ["O", 0.7411, 0.0332, 0.3651], ["O", 0.0545, 0.611, 0.7619], ["Al", 0.085, 0.3802, 0.8149], ["O", 0.7067, 0.7988, 0.319], ["O", 0.1455, 0.9108, 0.4875], ["Al", 0.5133, 0.9831, 0.8564], ["O", 0.5985, 0.9349, 0.5367], ["O", 0.8869, 0.6169, 0.962], ["O", 0.7251, 0.9932, 0.1458], ["Al", 0.3488, 0.8428, 0.2211], ["O", 0.3603, 0.0322, 0.9026], ["Ho", 0.6219, 0.6665, 0.8453], ["Al", 0.7862, 0.1137, 0.844], ["O", 0.2093, 0.0222, 0.6901], ["O", 0.3973, 0.1931, 0.1096], ["O", 0.9283, 0.0582, 0.8554], ["O", 0.8036, 0.2093, 0.7205]]}, "structure_after_r2scan": {"lattice_angstrom": [[11.16, -0.142, 0.098], [-0.142, 10.931, -0.174], [0.098, -0.174, 11.507]], "sites_fractional": [["O", 0.8835, 0.9003, 0.02], ["Al", 0.4245, 0.5233, 0.2517], ["Al", 0.99, 0.285, 0.1925], ["Al", 0.6029, 0.3529, 0.5488], ["Al", 0.1317, 0.7542, 0.0968], ["O", 0.2012, 0.451, 0.9141], ["O", 0.069, 0.7775, 0.962], ["O", 0.0102, 0.8515, 0.7654], ["O", 0.8037, 0.749, 0.5077], ["Al", 0.3961, 0.6502, 0.0676], ["O", 0.9827, 0.5107, 0.5452], ["Al", 0.8547, 0.7209, 0.3382], ["O", 0.0566, 0.1701, 0.5514], ["O", 0.9744, 0.1679, 0.0709], ["Al", 0.1108, 0.5465, 0.6182], ["Al", 0.3615, 0.3775, 0.4157], ["O", 0.9205, 0.4118, 0.8089], ["Al", 0.5791, 0.442, 0.9872], ["O", 0.1461, 0.3263, 0.1428], ["Al", 0.8303, 0.7493, 0.0378], ["O", 0.6836, 0.9997, 0.871], ["O", 0.2204, 0.6467, 0.5669], ["O", 0.4695, 0.3643, 0.9055], ["O", 0.3251, 0.5278, 0.3751], ["O", 0.1243, 0.0114, 0.9394], ["O", 0.5937, 0.7019, 0.6503], ["Al", 0.5183, 0.261, 0.1875], ["O", 0.4473, 0.3547, 0.5328], ["Al", 0.5561, 0.7344, 0.3103], ["O", 0.5188, 0.1046, 0.7424], ["O", 0.5856, 0.1478, 0.2626], ["O", 0.4375, 0.6895, 0.2111], ["Al", 0.3425, 0.4407, 0.8314], ["O", 0.8491, 0.2286, 0.4558], ["O", 0.3889, 0.5934, 0.7964], ["O", 0.7641, 0.2429, 0.9351], ["O", 0.1038, 0.2381, 0.8348], ["O", 0.3775, 0.8337, 0.6232], ["Al", 0.7686, 0.9049, 0.4593], ["Al", 0.3064, 0.6735, 0.4423], ["O", 0.2433, 0.2703, 0.4163], ["O", 0.6531, 0.3397, 0.3856], ["Al", 0.2779, 0.9453, 0.5705], ["Al", 0.7817, 0.2949, 0.0838], ["Al", 0.3751, 0.7468, 0.7562], ["Ho", 0.9165, 0.0034, 0.2043], ["Al", 0.7871, 0.1546, 0.576], ["Al", 0.0875, 0.8223, 0.3575], ["Al", 0.5211, 0.7986, 0.5622], ["O", 0.2531, 0.7809, 0.3396], ["O", 0.4643, 0.721, 0.441], ["O", 0.4266, 0.3577, 0.2732], ["O", 0.9033, 0.4048, 0.1066], ["Al", 0.0059, 0.2383, 0.4245], ["O", 0.7914, 0.6332, 0.7389], ["O", 0.6217, 0.3477, 0.7115], ["Al", 0.1059, 0.743, 0.8171], ["Al", 0.9375, 0.5602, 0.1006], ["O", 0.6338, 0.1824, 0.5414], ["O", 0.4993, 0.8912, 0.2753], ["O", 0.2907, 0.7673, 0.0798], ["O", 0.6794, 0.5049, 0.5336], ["Al", 0.9705, 0.5205, 0.3987], ["Al", 0.2365, 0.9802, 0.836], ["O", 0.6995, 0.4728, 0.894], ["Al", 0.4971, 0.268, 0.7757], ["Al", 0.7342, 0.6443, 0.599], ["O", 0.5779, 0.5635, 0.2974], ["O", 0.2459, 0.8151, 0.8119], ["O", 0.8298, 0.0024, 0.5775], ["O", 0.8183, 0.225, 0.2168], ["Ho", 0.2412, 0.1882, 0.2402], ["O", 0.8262, 0.5527, 0.3449], ["Al", 0.6805, 0.9317, 0.0113], ["O", 0.8681, 0.6896, 0.1713], ["Al", 0.0392, 0.1471, 0.9345], ["Al", 0.7267, 0.2018, 0.3472], ["O", 0.6899, 0.773, 0.9829], ["Ho", 0.2391, 0.2269, 0.6079], ["Ho", 0.0137, 0.9869, 0.6228], ["O", 0.0179, 0.6718, 0.3613], ["O", 0.3345, 0.5088, 0.117], ["Al", 0.902, 0.5704, 0.817], ["O", 0.0429, 0.1528, 0.2897], ["Al", 0.3925, 0.0451, 0.0581], ["Al", 0.6239, 0.9908, 0.2643], ["O", 0.5221, 0.5905, 0.0008], ["Al", 0.6862, 0.4933, 0.3781], ["O", 0.5283, 0.9764, 0.0226], ["Al", 0.7622, 0.3491, 0.8062], ["O", 0.162, 0.4101, 0.674], ["O", 0.3524, 0.3061, 0.742], ["O", 0.9218, 0.8821, 0.3648], ["O", 0.0796, 0.8596, 0.2026], ["Al", 0.9911, 0.9165, 0.9096], ["O", 0.3776, 0.0672, 0.5357], ["O", 0.6266, 0.3498, 0.1042], ["Al", 0.5274, 0.0691, 0.583], ["O", 0.006, 0.3751, 0.3362], ["O", 0.0957, 0.5864, 0.1066], ["O", 0.4935, 0.8279, 0.8259], ["O", 0.3067, 0.9945, 0.1791], ["Al", 0.1919, 0.4581, 0.0715], ["O", 0.7398, 0.0343, 0.3647], ["O", 0.0558, 0.6013, 0.7652], ["Al", 0.0842, 0.3878, 0.8068], ["O", 0.7023, 0.7949, 0.3293], ["O", 0.1418, 0.9077, 0.4947], ["Al", 0.516, 0.9865, 0.8587], ["O", 0.6012, 0.9329, 0.5367], ["O", 0.8908, 0.6183, 0.964], ["O", 0.7255, 0.9743, 0.1488], ["Al", 0.3484, 0.8456, 0.2264], ["O", 0.3635, 0.0359, 0.9046], ["Ho", 0.6147, 0.6616, 0.839], ["Al", 0.79, 0.1127, 0.8412], ["O", 0.209, 0.0259, 0.6933], ["O", 0.3998, 0.1971, 0.1066], ["O", 0.9315, 0.0559, 0.8501], ["O", 0.8012, 0.2072, 0.7206]]}, "run_times": ["r²SCAN and HSE06 on the channel's crystal in our DFT code (8 atoms): 26 s on 16 vCPUs (Intel Xeon).", "melt and quench of the insulator on the channel with PET-MAD, 10 runs (234 atoms): 1,118 to 1,549 s each on 16 vCPUs (AMD EPYC).", "r²SCAN relaxation of the stack in our DFT code, 10 runs (234 atoms): 147 to 346 s each on 16 vCPUs (Intel Xeon).", "melt, quench and vibrations of the glass with PET-MAD, on its energy's gradient, 6 runs (120 atoms): 3,634 to 5,535 s each on 4 vCPUs (AMD EPYC).", "r²SCAN relaxation of the glass in our DFT code, 6 runs (120 atoms): 123 to 240 s each on 16 vCPUs (AMD EPYC).", "levels of the glass in our DFT code, once with HSE06 and twice with dielectric-dependent PBE0, 6 runs (120 atoms): 169 to 251 s each on 16 vCPUs (AMD EPYC, Intel Xeon)."]}